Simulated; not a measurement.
{"formula": "ThMoTe2O9", "space_group": "C2/c", "property": "orbital make-up of the electronic states", "method": {"name": "r²SCAN, with Löwdin's projections of the states", "program": "our DFT code", "known_error": "In our tests on 61 crystals, our DFT code and VASP agreed within 0.05 eV on a centre and 1 point on a share nine times in ten, but another choice of orbitals often changes a share by 10 to 60% of itself, and typically moves a centre by 0.1 eV, or by 0.3 for an early metal's d and 0.7 for a metal's p."}, "notes": ["Our DFT code projects the states on free atoms' orbitals, made orthogonal by Löwdin's method, and our own script averages over energy, so counts and shares are approximate.", "A shell's centre is the mean energy of the middle 80% of its filled states, over all its element's atoms, and its marks are the means around their 10% and 90% points. Its count includes its share of the bonds, so a formally empty shell has one too.", "What a shell has below the lowest energy that is counted, as in the 2s bands of N, O and F, is left out, so its count can be short.", "Energies are from the valence-band top, and states are counted down to −12 eV, or −17 for Te 5s. A shell may have gaps between its marks, so its centre is a mean and needn't be a level. Weight in a distant band can pull a mark far out, and the centre too.", "The shares of the highest filled and the lowest empty state are means over any states that are degenerate with them. Those within 0.3 eV can differ, since a flatter band nearby can outweigh that state.", "In reality the 5f states of Th are much changed by spin–orbit coupling and by correlation, which are left out, so their figures are only a rough guide.", "The rest of the states lies in shells that aren't named, such as most elements' outer s, or in no orbital, as between the atoms. Most metals' empty p shells aren't projected on, so their neighbours' counts and shares take in part of that weight.", "The d shell of Th is wide enough to take in part of the neighbours' states, so its weight in the filled states can be too high.", "The f shell of Th is empty in the free atom, so its count is mixed in from other states, and its weight in the filled states depends much on the projection.", "r²SCAN puts the empty f levels of Th too low, so their share of the lowest empty states can be too high.", "These states are calculated without spin–orbit coupling, which would split Te 5p, Th 5f and Th 6d.", "The remaining notes are on the crystal's structure and ground state.", "In a wide-gap oxide of Ti, V, Nb, Ta, Mo or W, the gap in r²SCAN is typically 0 to 15% below the measured edge of absorption, by our tests."], "values": {"filled_shells": {"Th 6d": {"electrons_per_atom": 1.3, "centre_eV": -3.34, "lower_mark_eV": -5.6, "upper_mark_eV": -1.3}, "Th 5f": {"electrons_per_atom": 0.6, "centre_eV": -2.16, "lower_mark_eV": -4.6, "upper_mark_eV": -0.7}, "Mo 4d": {"electrons_per_atom": 3.4, "centre_eV": -4.02, "lower_mark_eV": -4.9, "upper_mark_eV": -2.7}, "Te 5s": {"electrons_per_atom": 1.4, "centre_eV": -7.73, "lower_mark_eV": -10.5, "upper_mark_eV": -0.6}, "Te 5p": {"electrons_per_atom": 1.8, "centre_eV": -3.95, "lower_mark_eV": -6.1, "upper_mark_eV": -0.8}, "O 2p": {"electrons_per_atom": 4.8, "centre_eV": -2.33, "lower_mark_eV": -4.9, "upper_mark_eV": -0.7}}, "shares_within_0.3_eV_of_the_valence_band_top_percent": {"O 2p": 71, "Te 5p": 12, "Te 5s": 12, "Th 5f": 1, "Th 6d": 1, "Mo 4d": 1, "the rest": 3}, "shares_within_0.3_eV_of_the_conduction_band_bottom_percent": {"Mo 4d": 49, "O 2p": 29, "Te 5p": 9, "Th 5f": 4, "Th 6d": 3, "the rest": 6}, "shares_of_the_highest_filled_state_percent": {"O 2p": 64, "Te 5s": 15, "Te 5p": 15, "Mo 4d": 1, "Th 5f": 1, "the rest": 3}, "shares_of_the_lowest_empty_state_percent": {"Mo 4d": 47, "O 2p": 26, "Te 5p": 12, "Th 6d": 6, "Th 5f": 3, "the rest": 6}}, "structure": {"cell": {"a": 21.486, "b": 7.094, "c": 10.95, "beta": 110.68}, "sites": [["Th", "8f", 0.1528, 0.1541, 0.4766], ["Mo", "8f", 0.0402, 0.2223, 0.095], ["Te", "8f", 0.1091, 0.3345, 0.7824], ["Te", "8f", 0.2375, 0.4245, 0.1668], ["O", "8f", 0.036, 0.4588, 0.1384], ["O", "8f", 0.044, 0.1534, 0.4956], ["O", "8f", 0.0772, 0.1035, 0.2467], ["O", "8f", 0.0916, 0.202, 0.0015], ["O", "8f", 0.1408, 0.4551, 0.3858], ["O", "8f", 0.1556, 0.3704, 0.6651], ["O", "8f", 0.1829, 0.1597, 0.8828], ["O", "8f", 0.2121, 0.0001, 0.1645], ["O", "8f", 0.2452, 0.1496, 0.4061]], "relaxed_in": "r²SCAN", "starting_structure": "a measured one from the Crystallography Open Database"}, "ground_state": {"method": "r²SCAN", "program": "our DFT code", "energy_above_hull_meV_per_atom": 0, "magnetic_order": "none"}, "run_times": {"this_property": ["Our DFT code, r²SCAN single point with density of states (52 atoms, 48 k-points, 486-point k-mesh for the density of states): 7.3 min on 16 vCPUs (AMD EPYC)."]}}